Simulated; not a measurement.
{"formula": "Rb2TlNi3F12", "space_group": "R-3m", "property": "relaxed structure and formation energy", "method": {"name": "r²SCAN+U (U = 2.4 eV on Ni)", "program": "dft", "known_error": "On oxides and halides with a U in our tests, it missed measured formation enthalpies by 0.03 eV per atom and volumes by 1% on average. Its competing phases and elements may have used any of our builds. Put on one zero, their energies agreed within 0.13 meV per atom in nine of ten, but about one magnetic run in fifty ended in another state."}, "notes": ["A learned potential took the relaxation's first steps, and DFT finished it. No distortion of lower symmetry was looked for, except any that an order of spins or orbitals brings, so the crystal may be unstable against one.", "The values with spin–orbit coupling rest on a further run, with no atom moved and the spins started along c. All the others leave it out.", "The hull is built from a list of measured and predicted phases of these elements, in the same method. Most of those were relaxed by a learned potential and then loosely by DFT, which in a few left the potential's cell as it was.", "The energies of the metals with a U, and of O₂, F₂ and Cl₂, each have a shift that is fitted to measured formation enthalpies.", "In our tests on fluorides of Cr and Co, the method favoured the metal's higher valence by about 0.2 eV per metal atom, which bears on the energy above the hull.", "A label such as F1 counts that element's sites, in the structure's order.", "The formation energy is relative to bcc Rb, hcp Tl, Ni's fitted energy and F₂'s fitted energy.", "Our list of phases has no other structure of this formula, so none was compared.", "r²SCAN+U can choose the wrong magnetic order, or give one to a crystal that really has none."], "caution": "Some of these results are doubtful; see the notes after them.", "structure": {"cell": {"a": 7.243, "c": 18.216}, "sites": [["Rb", "6c", 0, 0, 0.3881], ["Tl", "3a", 0, 0, 0], ["Ni", "9d", 0.5, 0, 0.5], ["F", "18h", 0.1298, 0.8702, 0.1741], ["F", "18h", 0.1527, 0.8473, 0.9429]], "relaxed_in": "r²SCAN+U (U = 2.4 eV on Ni)", "before_relaxation": {"source": "a calculated one from the Alexandria database", "space_group": "R-3m", "cell": {"a": 7.338, "c": 18.452}, "sites": [["Rb", "6c", 0, 0, 0.3859], ["Tl", "3a", 0, 0, 0], ["Ni", "9d", 0.5, 0, 0.5], ["F", "18h", 0.1302, 0.8698, 0.1752], ["F", "18h", 0.1524, 0.8476, 0.9428]]}}, "values": {"formation_energy_eV_per_atom": -2.352, "energy_above_hull_meV_per_atom": 21, "band_gap_eV": 0.0, "states_at_fermi_level_per_eV_per_atom": 0.02, "unenhanced_sommerfeld_coefficient_mJ_per_K2_per_mol_of_atoms": 0.05, "density_g_per_cm3": 4.69, "volume_Å3_per_atom": 15.33, "magnetic_order": "antiferromagnetic", "kind_of_order_is_decided_in_this_method": false, "net_moment_μB_per_formula_unit": 0.0, "formation_energy_with_spin_orbit_eV_per_atom": -2.344, "band_gap_with_spin_orbit_eV": 0.0, "states_at_fermi_level_with_spin_orbit_per_eV_per_atom": 0.02, "dimensions_of_bonding": 3, "is_polar": false, "nearest_neighbours_Å": {"Ni–F": 1.91, "Tl–F": 2.18, "Rb–F": 3.05}, "neighbours": {"Rb": "9 F (3 at 3.05, 3 at 3.18 and 3 at 3.35 Å) [6 more F at 3.63 Å]", "Tl": "6 F at 2.18 Å [TlF₆ octahedron, angles 81 to 99°]", "Ni": "6 F (4 at 1.91 and 2 at 2.00 Å) [NiF₆ octahedron, angles 85 to 95°]", "F1": "2 Ni at 1.91 Å (143° apart) and 2 Rb at 3.18 and 3.35 Å", "F2": "1 Ni at 2.00 Å, 1 Tl at 2.18 Å (Ni–F–Tl 124°) and 1 Rb at 3.05 Å"}, "shortest_distances_of_other_pairs_Å": {"Ni–Ni": 3.62, "Tl–Ni": 3.69}, "lowest_mixture_of_other_formulas": [{"formula": "NiF2", "space_group": "P4_2/mnm", "share_of_atoms": 0.306, "formation_energy_eV_per_atom": -2.309, "structure_is_from": "the Materials Project"}, {"formula": "RbTl3F10", "space_group": "P6_3mc", "share_of_atoms": 0.259, "formation_energy_eV_per_atom": -2.208, "structure_is_by_analogy": true}, {"formula": "Rb2NiF6", "space_group": "Fm-3m", "share_of_atoms": 0.25, "formation_energy_eV_per_atom": -2.417, "structure_is_from": "the Materials Project"}, {"formula": "RbNiF3", "space_group": "P6_3/mmc", "share_of_atoms": 0.185, "formation_energy_eV_per_atom": -2.647, "structure_is_from": "the Materials Project"}], "energy_above_that_mixture_meV_per_atom": 21}, "notes_on_the_results": {"notes": ["The states at the Fermi level are averaged over about 0.1 eV. Its bands overlap so little that this average may be what gives it most of them, so they and the Sommerfeld coefficient are only rough.", "Through its 6 F, Tl shares corners with 6 Ni. Through its 6 F, Ni shares corners with 2 Tl and 4 Ni (Ni–F–Ni 143°). That count leaves out Rb.", "The magnetic order is undecided, since the lowest states are too close to rank with confidence.", "Occupations of the d shells' natural orbitals, out of 1 for each spin, with U = 2.4 eV on Ni: Ni, majority 1.00 × 3, 0.99, 0.85 and minority 1.00 × 3, 0.14, 0.12.", "The electrons with a U may settle in several states, and this is the lowest that a search found in this cell.", "Any gap is under 0.05 eV, as the valence and conduction bands touch or nearly do. They are at most 0.01 eV apart.", "With spin–orbit coupling any gap is at most 0.04 eV.", "The crystal comes out as a metal with its U, which suits insulators: a U favours moments, and an order of charges or orbitals that would open a gap can be missed."]}, "run_times": {"relaxation_and_ground_state": ["The learned potential PET-OMat, first guess at the structure, which DFT may not use (18 atoms): 6 s on 4 vCPUs (Intel Xeon).", "r²SCAN+U single point, 8 runs: from 10 s (18 atoms, 50 k-points, light settings) to 28 s (18 atoms, 50 k-points, spin-polarised, light settings) on 4 vCPUs (Intel Xeon), summing to 2.6 min.", "r²SCAN+U single point, 11 runs (spin-polarised): from 7 s (18 atoms, 200 k-points) to 49 s (72 atoms, 16 k-points, light settings) on 16 vCPUs, summing to 4.1 min.", "r²SCAN+U search for the lowest filling of the orbitals, 2 runs (spin-polarised, light settings): 22 s (36 atoms, 4 k-points) and 35 s (18 atoms, 2×2×2 k-mesh) on 4 vCPUs (Intel Xeon).", "r²SCAN+U relaxation (18 atoms, 4×4×4 k-mesh, spin-polarised, 6 steps): 21 s on 16 vCPUs (Intel Xeon).", "r²SCAN+U single point with band energies, 4 runs (36 atoms, 75 k-points, spin-polarised): from 12 s (bands at 13 k-points) to 70 s (bands at 30 k-points) on 16 vCPUs, summing to 2.5 min.", "r²SCAN+U single point with density of states (36 atoms, 32 k-points, 256-point k-mesh for the density of states, spin-polarised): 28 s on 16 vCPUs (Intel Xeon).", "r²SCAN+U+SOC single point with density of states (36 atoms, 32 k-points, 256-point k-mesh for the density of states): 2.7 min on 16 vCPUs (Intel Xeon).", "r²SCAN+U+SOC single point with band energies (36 atoms, 32 k-points, bands at 9 k-points): 1.9 min on 16 vCPUs (Intel Xeon).", "Together these used 3.4 vCPU-hours."]}}